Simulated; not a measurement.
{"formula": "Rb6HgS4", "space_group": "P6_3mc", "property": "Bader charges", "method": {"name": "r²SCAN+rVV10, with Bader's analysis of the density", "program": "our DFT code", "known_error": "In our tests on over 100 crystals, our DFT code's and VASP's mean charges of an element differed by 0.01 e in the median, and by about 0.3 e at most, in perchlorates, where our DFT code's match a calculation with all the electrons."}, "notes": ["A Bader charge is not an oxidation state: in a salt it's usually smaller, and in an alloy it also counts how the atoms share the space.", "Our own script averages the atoms' charges, and gives any maximum of the density on a bond between two like atoms of a non-metal or metalloid to those atoms.", "The values leave out spin–orbit coupling.", "The remaining notes are on the crystal's structure and ground state.", "The gap in r²SCAN+rVV10 is typically 20 to 30% too narrow, by our tests."], "structure": {"cell": {"a": 10.343, "c": 7.876}, "sites": [["Rb", "6c", 0.1488, 0.8512, 0], ["Rb", "6c", 0.4732, 0.5268, 0.3212], ["Hg", "2b", "1/3", "2/3", 0.6987], ["S", "2b", "1/3", "2/3", 0.0344], ["S", "6c", 0.1937, 0.8063, 0.5999]], "relaxed_in": "r²SCAN+rVV10", "starting_structure": "a calculated one from the Materials Project"}, "values": {"mean_charges_e": {"Rb": 0.78, "Hg": 0.42, "S": -1.27}, "mean_basin_volumes_Å3": {"Rb": 28.7, "Hg": 24.2, "S": 38.5}}, "ground_state": {"method": "r²SCAN+rVV10", "program": "our DFT code", "energy_above_hull_meV_per_atom": 0, "magnetic_order": "none"}, "notes_on_the_results": {"notes": ["The basins leave out 4% of the cell, where the density is under 0.001 electrons per bohr³."]}, "run_times": {"this_property": ["Our DFT code, r²SCAN+rVV10 single point with Bader charges (22 atoms, 80 k-points): 22 s on 16 vCPUs (AMD EPYC)."]}}